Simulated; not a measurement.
{"material": "Hf0.5Zr0.5O2 with Sc on 12.5% of the cation sites and Ta on 12.5% of the cation sites, stress-free", "wanted": "its permittivity, stiffness and piezoelectric constants", "series": ["Hf0.5Zr0.5O2 with 4 X on cation sites and 4 Ta on cation sites, in a cell of 32 formula units, stress-free: the element X changes", "Hf0.5Zr0.5O2 with n Sc on cation sites and n Ta on cation sites, in a cell of 32 formula units, stress-free: the number n changes", "Fluorite oxides with 4 Sc on cation sites and 4 Ta on cation sites, in a cell of 32 formula units, stress-free: the host changes"], "method": "Plane-wave PAW DFT in our DFT code, at 0 K, in a neutral periodic cell of 32 formula units, Hf12Zr12Sc4Ta4O64, with a smooth cutoff centred at 570 eV (510 in HSE06). Structures were searched with the learned potential PET-MAD, and relaxed on the forces of r²SCAN+rVV10. The cations are in one fixed quasi-random arrangement. The search for the tetragonal phase leans against forms in which Hf and Zr lose their eighth bond, so such a form can lie lower. The cell's edges are relaxed and its angles held, but for the monoclinic one. Values in r²SCAN, PBEsol, LDA and HSE06 are each relaxed again in that functional, on its own lattice. Gaps are between the last filled and the first empty level on four k-points that include Γ, after a search for lower electronic states. Optical permittivities and Born charges are by perturbation theory, on k-points that our DFT code refines. The ions' harmonic response, the stiffness and the Berry phases are by finite differences on the k-point (¼, ¼, ¼), and in HSE06 on those four points.", "definitions": "Permittivities are relative and at fixed strain, stiffnesses are at fixed field, and piezoelectric constants are the proper ones. All are those of one domain, with no part from moving walls, hopping defects or a change of phase. Axes 1, 2 and 3 are x, y and z, which lie along or near each cell's a, b and c. In the polar phase a is the long axis, and c points along the polarisation as counted from the fluorite structure. The tetragonal phase has a cell like the fluorite's, and its fourfold axis is that of its largest shift, which is usually a. d33f is along c, with the plane across it clamped. A mean is a third of the trace. The effective polar frequency is that at which one vibration with all the Born charges' strength would give the ions' part of the permittivity. The shifts are means along axis 3, for a field or a strain along it, and linearity is tested only there. Coordinations are Hoppe's effective ones.", "known_errors": ["Mean errors of r²SCAN+rVV10 against measurements at room temperature, with marks that were set beforehand: monoclinic and polar fluorites' static permittivity, 17% on 4 values (mark 25%); bulk yttria-stabilised zirconia's static permittivity, 21% on 4 values (mark 20%) and 44% on 1 change with doping, which misses; doped tetragonal and cubic films' static permittivity, 41% on 6 values (mark 25%), which misses; yttria-stabilised zirconia's optical permittivity, 9% on 1 value (mark 10%).", "For HfO2 and its alloys alone, the sizes were off by these amounts: static permittivity −31 to +145% (8 values).", "For ZrO2 and its alloys alone, the sizes were off by these amounts: static permittivity −11 to +27% (6 values); optical permittivity +9% (1 value).", "Laboratories differ by up to about half on these permittivities. Stiffnesses, piezoelectric constants, strained films and uncompensated vacancies weren't checked against measurements.", "Against denser k-meshes, in one or two doped cells, the semilocal permittivities, stiffnesses and e33 moved by 0.2% at most, and the shears' e by under 2%, but the one k-point splits tetragonal HfO2's two equal principal values by up to 6%.", "In 16 polar cells VASP, along our DFT code's patterns of shifts, differed on average by 2.9% in the ions' part of ε33, 3.7% in e33 and 0.6% in C33.", "In 3 doped hafnias, the standard deviation between two or three quasi-random arrangements was 0 to 2% in the monoclinic phase's mean static permittivity, 1 to 5% in the polar one's, 18 to 39% in the tetragonal one's and 7 to 43% in e33.", "In 5 doped zirconias, the standard deviation between two or three quasi-random arrangements was 0 to 1% in the monoclinic phase's mean static permittivity, 1 to 10% in the polar one's, 2 to 7% in the tetragonal one's and 3 to 32% in e33."], "doubts": ["Some of these results are doubtful; see the notes after them."], "phases": {"polar orthorhombic (Pca2₁)": {"mean_static_permittivity": {"r²SCAN+rVV10": 23.6, "r²SCAN": 24.5, "PBEsol": 25.1, "LDA": 23.4, "HSE06": 23.5}, "static_permittivity_11_22_33": {"r²SCAN+rVV10": [20.8, 25.6, 24.5], "r²SCAN": [21.3, 26.7, 25.5], "PBEsol": [22.2, 27.6, 25.4], "LDA": [20.9, 25.8, 23.5], "HSE06": [20.4, 25.5, 24.6]}, "mean_optical_permittivity": {"r²SCAN+rVV10": 4.98, "r²SCAN": 4.95, "PBEsol": 5.43, "LDA": 5.44, "HSE06": 4.61}, "e33_C_per_m2": {"r²SCAN+rVV10": -1.52, "r²SCAN": -1.43, "PBEsol": -1.44, "LDA": -1.58, "HSE06": -1.44}, "e31_C_per_m2": {"r²SCAN+rVV10": -1.95, "r²SCAN": -2.35, "PBEsol": -1.88, "LDA": -1.47, "HSE06": -2.44}, "e32_C_per_m2": {"r²SCAN+rVV10": -1.71, "r²SCAN": -1.76, "PBEsol": -1.64, "LDA": -1.55, "HSE06": -1.7}, "e15_C_per_m2": {"r²SCAN+rVV10": -0.33, "r²SCAN": -0.41, "PBEsol": -0.33, "LDA": -0.24, "HSE06": -0.44}, "e24_C_per_m2": {"r²SCAN+rVV10": 0.66, "r²SCAN": 0.64, "PBEsol": 0.7, "LDA": 0.71, "HSE06": 0.54}, "d33_pm_per_V": {"r²SCAN+rVV10": -2.2, "r²SCAN": -1.7, "PBEsol": -2.1, "LDA": -2.8, "HSE06": -1.7}, "d31_pm_per_V": {"r²SCAN+rVV10": -3.8, "r²SCAN": -5.7, "PBEsol": -3.8, "LDA": -1.9, "HSE06": -6.3}, "d32_pm_per_V": {"r²SCAN+rVV10": -2.3, "r²SCAN": -2.1, "PBEsol": -2.3, "LDA": -2.2, "HSE06": -1.8}, "d15_pm_per_V": {"r²SCAN+rVV10": -3.6, "r²SCAN": -4.9, "PBEsol": -3.8, "LDA": -2.5, "HSE06": -5.4}, "d24_pm_per_V": {"r²SCAN+rVV10": 7.2, "r²SCAN": 7.2, "PBEsol": 8.3, "LDA": 7.9, "HSE06": 5.9}, "d33f_pm_per_V": {"r²SCAN+rVV10": -3.96, "r²SCAN": -3.73, "PBEsol": -3.9, "LDA": -4.14, "HSE06": -3.65}, "C11_C22_C33_GPa": {"r²SCAN+rVV10": [372, 395, 383], "r²SCAN": [339, 391, 385], "PBEsol": [359, 379, 369], "LDA": [404, 399, 381], "HSE06": [330, 402, 394]}, "C23_C13_C12_GPa": {"r²SCAN+rVV10": [126, 104, 142], "r²SCAN": [124, 92, 127], "PBEsol": [124, 105, 139], "LDA": [133, 123, 162], "HSE06": [125, 87, 124]}, "C44_C55_C66_GPa": {"r²SCAN+rVV10": [91, 91, 131], "r²SCAN": [89, 83, 125], "PBEsol": [84, 85, 124], "LDA": [90, 95, 135], "HSE06": [92, 81, 124]}, "Hill_bulk_and_shear_moduli_GPa": {"r²SCAN+rVV10": [210, 113], "r²SCAN": [199, 109], "PBEsol": [204, 106], "LDA": [224, 113], "HSE06": [198, 110]}, "gap_eV": {"r²SCAN+rVV10": 4.09, "r²SCAN": 4.1, "PBEsol": 3.59, "LDA": 3.58, "HSE06": 5.27}, "lattice_constants_A": {"r²SCAN+rVV10": [5.229, 5.01, 5.041], "r²SCAN": [5.248, 5.021, 5.057], "PBEsol": [5.222, 5.005, 5.035], "LDA": [5.175, 4.967, 4.991], "HSE06": [5.239, 5.016, 5.051]}, "what_explains_them_in_r²SCAN+rVV10": {"volume_per_cation_site_A3": 33.02, "density_g_per_cm3": 8.116, "by_element": {"Sc": {"coordination": 6.6, "bond_A": 2.153, "bader_charge_e": 2.13, "mean_born_charge_e": 4.03, "shift_against_O_pm_per_MV_per_cm": 0.86, "shift_against_O_pm_per_percent_of_strain": -1.25}, "Hf": {"coordination": 6.7, "bond_A": 2.13, "bader_charge_e": 2.73, "mean_born_charge_e": 5.27, "shift_against_O_pm_per_MV_per_cm": 0.77, "shift_against_O_pm_per_percent_of_strain": -1.08}, "Zr": {"coordination": 6.7, "bond_A": 2.14, "bader_charge_e": 2.69, "mean_born_charge_e": 5.36, "shift_against_O_pm_per_MV_per_cm": 0.79, "shift_against_O_pm_per_percent_of_strain": -1.12}, "Ta": {"coordination": 6.6, "bond_A": 2.042, "bader_charge_e": 3.04, "mean_born_charge_e": 6.26, "shift_against_O_pm_per_MV_per_cm": 0.68, "shift_against_O_pm_per_percent_of_strain": -0.9}, "O": {"coordination": 3.4, "bond_A": 2.121, "bader_charge_e": -1.34, "mean_born_charge_e": -2.64}}, "largest_shear_stress_that_the_held_shape_leaves_GPa": 0.4, "anions'_mean_polar_shift_A": 0.286, "effective_polar_frequency_per_cm": 309, "ions'_part_of_the_permittivity_33": {"linear": 19.6, "between fields of ±1 MV/cm": 19.6}, "with_the_ions_clamped": {"e33_C_per_m2": 0.64, "C33_GPa": 442}, "ions'_part_of_e33_C_per_m2": {"linear": -2.16, "between strains of ±0.5%": -2.16}}}, "tetragonal (P4₂/nmc)": {"mean_static_permittivity": {"r²SCAN+rVV10": 53.6, "r²SCAN": 51.4, "PBEsol": 51.4, "LDA": 51.3, "HSE06": 40.9}, "static_permittivity's_principal_values": {"r²SCAN+rVV10": [19.8, 53.9, 87.0], "r²SCAN": [19.4, 41.0, 93.8], "PBEsol": [21.3, 53.3, 79.6], "LDA": [21.2, 48.5, 84.2], "HSE06": [19.2, 38.1, 65.5]}, "mean_optical_permittivity": {"r²SCAN+rVV10": 4.96, "r²SCAN": 4.88, "PBEsol": 5.41, "LDA": 5.45, "HSE06": 4.55}, "Hill_bulk_and_shear_moduli_GPa": {"r²SCAN+rVV10": [152, 51]}, "gap_eV": {"r²SCAN+rVV10": 4.4, "r²SCAN": 4.37, "PBEsol": 3.87, "LDA": 3.85, "HSE06": 5.54}, "lattice_constants_A": {"r²SCAN+rVV10": [5.185, 5.056, 5.055], "r²SCAN": [5.257, 5.062, 5.078], "PBEsol": [5.169, 5.05, 5.053], "LDA": [5.099, 5.013, 5.004], "HSE06": [5.25, 5.054, 5.072]}, "share_of_Hf_and_Zr_with_eight_bonds_of_those_that_vacancies_allow": {"r²SCAN+rVV10": 0.83, "r²SCAN": 0.5, "PBEsol": 0.79, "LDA": 0.96, "HSE06": 0.5}, "what_explains_them_in_r²SCAN+rVV10": {"volume_per_cation_site_A3": 33.13, "density_g_per_cm3": 8.089, "by_element": {"Sc": {"coordination": 6.2, "bond_A": 2.148, "bader_charge_e": 2.14, "mean_born_charge_e": 4.06, "shift_against_O_pm_per_MV_per_cm": 4.46}, "Hf": {"coordination": 6.6, "bond_A": 2.133, "bader_charge_e": 2.74, "mean_born_charge_e": 5.32, "shift_against_O_pm_per_MV_per_cm": 3.16}, "Zr": {"coordination": 6.5, "bond_A": 2.14, "bader_charge_e": 2.69, "mean_born_charge_e": 5.39, "shift_against_O_pm_per_MV_per_cm": 3.47}, "Ta": {"coordination": 5.5, "bond_A": 1.986, "bader_charge_e": 3.02, "mean_born_charge_e": 6.18, "shift_against_O_pm_per_MV_per_cm": 2.48}, "O": {"coordination": 3.2, "bond_A": 2.115, "bader_charge_e": -1.34, "mean_born_charge_e": -2.65}}, "largest_shear_stress_that_the_held_shape_leaves_GPa": 0.7, "anions'_mean_tetragonal_shift_along_a_b_c_A": [0.29, 0.06, 0.02], "effective_polar_frequency_per_cm": 191, "ions'_part_of_the_permittivity_33": {"linear": 68.2, "between fields of ±1 MV/cm": 77.5}}}, "monoclinic (P2₁/c)": {"mean_static_permittivity": {"r²SCAN+rVV10": 19.2, "r²SCAN": 19.6, "PBEsol": 20.2, "LDA": 19.2, "HSE06": 18.8}, "static_permittivity's_principal_values": {"r²SCAN+rVV10": [15.6, 20.1, 21.9], "r²SCAN": [16.0, 20.4, 22.4], "PBEsol": [16.4, 21.0, 23.1], "LDA": [15.5, 19.9, 22.0], "HSE06": [15.6, 19.4, 21.4]}, "mean_optical_permittivity": {"r²SCAN+rVV10": 4.82, "r²SCAN": 4.79, "PBEsol": 5.23, "LDA": 5.25, "HSE06": 4.45}, "Hill_bulk_and_shear_moduli_GPa": {"r²SCAN+rVV10": [177, 97]}, "gap_eV": {"r²SCAN+rVV10": 3.89, "r²SCAN": 3.88, "PBEsol": 3.37, "LDA": 3.36, "HSE06": 5.02}, "lattice_constants_A": {"r²SCAN+rVV10": [5.248, 5.081, 5.181], "r²SCAN": [5.286, 5.105, 5.176], "PBEsol": [5.256, 5.084, 5.168], "LDA": [5.199, 5.037, 5.136], "HSE06": [5.288, 5.11, 5.159]}, "what_explains_them_in_r²SCAN+rVV10": {"angles_deg": [90.0, 90.0, 99.2], "volume_per_cation_site_A3": 34.09, "density_g_per_cm3": 7.86, "by_element": {"Sc": {"coordination": 6.4, "bond_A": 2.14, "bader_charge_e": 2.12, "mean_born_charge_e": 3.97, "shift_against_O_pm_per_MV_per_cm": 0.61}, "Hf": {"coordination": 6.7, "bond_A": 2.125, "bader_charge_e": 2.72, "mean_born_charge_e": 5.21, "shift_against_O_pm_per_MV_per_cm": 0.53}, "Zr": {"coordination": 6.7, "bond_A": 2.135, "bader_charge_e": 2.68, "mean_born_charge_e": 5.28, "shift_against_O_pm_per_MV_per_cm": 0.54}, "Ta": {"coordination": 6.6, "bond_A": 2.041, "bader_charge_e": 3.04, "mean_born_charge_e": 6.24, "shift_against_O_pm_per_MV_per_cm": 0.53}, "O": {"coordination": 3.4, "bond_A": 2.119, "bader_charge_e": -1.34, "mean_born_charge_e": -2.6}}, "largest_shear_stress_that_the_held_shape_leaves_GPa": 0.5, "effective_polar_frequency_per_cm": 347, "ions'_part_of_the_permittivity_33": {"linear": 15.2, "between fields of ±1 MV/cm": 15.3}}}}, "changes": {"from": "Hf0.5Zr0.5O2, stress-free", "the polar phase's mean static permittivity": {"r²SCAN+rVV10": 0.7, "r²SCAN": 0.9, "PBEsol": 0.9, "LDA": 0.7, "HSE06": 0.8, "methods_agree_on_the_sign": "yes"}, "the polar phase's e33, in C/m²": {"r²SCAN+rVV10": 0.0, "r²SCAN": -0.06, "PBEsol": 0.0, "LDA": 0.03, "HSE06": -0.09, "methods_agree_on_the_sign": "no"}, "the polar phase's d33 with its plane clamped, in pm/V": {"r²SCAN+rVV10": -0.08, "r²SCAN": -0.25, "PBEsol": -0.08, "LDA": 0.02, "HSE06": -0.33, "methods_agree_on_the_sign": "too close to tell"}, "the tetragonal phase's mean static permittivity": {"r²SCAN+rVV10": -6.6, "r²SCAN": -25.9, "PBEsol": -12.0, "LDA": 5.1, "HSE06": -22.0, "methods_agree_on_the_sign": "no"}, "the monoclinic phase's mean static permittivity": {"r²SCAN+rVV10": 0.7, "r²SCAN": 0.8, "PBEsol": 0.8, "LDA": 0.7, "HSE06": 0.7, "methods_agree_on_the_sign": "yes"}}, "r²SCAN+rVV10_structure_of_the_polar_phase": {"cell_A": [[10.458, 0.0, 0.0], [0.0, 10.021, 0.0], [0.0, 0.0, 10.082]], "fractional_positions": {"Sc": "0.9845 0.9931 0.9976; 0.5140 0.7562 0.7442; 0.4810 0.4972 0.4996; 0.2313 0.2522 0.9971", "Hf": "0.9823 0.9910 0.4999; 0.0136 0.7615 0.2480; 0.9850 0.4927 0.4996; 0.0178 0.2569 0.7503; 0.7288 0.7584 0.5024; 0.7346 0.2601 0.4999; 0.5151 0.7587 0.2511; 0.4831 0.4916 0.9998; 0.5157 0.2608 0.7497; 0.2647 0.9924 0.2453; 0.2345 0.7603 0.0011; 0.2351 0.7601 0.5017", "Zr": "0.0136 0.7601 0.7494; 0.9882 0.4915 0.9992; 0.0200 0.2555 0.2467; 0.7645 0.9899 0.7535; 0.7668 0.9901 0.2498; 0.7343 0.7607 0.0010; 0.7668 0.4928 0.2489; 0.7354 0.2559 0.0024; 0.4834 0.9895 0.9982; 0.4847 0.9901 0.5054; 0.2650 0.9893 0.7531; 0.2353 0.2590 0.5029", "Ta": "0.7662 0.4908 0.7501; 0.5169 0.2613 0.2520; 0.2701 0.4899 0.7525; 0.2676 0.4902 0.2504", "O": "0.8670 0.8506 0.8734; 0.8808 0.8553 0.6243; 0.8666 0.8539 0.3764; 0.8802 0.8524 0.1268; 0.9315 0.5838 0.8106; 0.8139 0.5874 0.5760; 0.9347 0.5909 0.3203; 0.8158 0.5873 0.0666; 0.8613 0.3598 0.8704; 0.8845 0.3575 0.6258; 0.8663 0.3574 0.3759; 0.8861 0.3558 0.1229; 0.9308 0.0919 0.8161; 0.8139 0.0900 0.5652; 0.9334 0.0894 0.3206; 0.8129 0.0877 0.0693; 0.6187 0.8896 0.8749; 0.6314 0.8971 0.6245; 0.6159 0.8964 0.3747; 0.6298 0.8941 0.1264; 0.6864 0.6473 0.8139; 0.5641 0.6635 0.5616; 0.6826 0.6604 0.3187; 0.5648 0.6583 0.0699; 0.6180 0.3990 0.8739; 0.6421 0.3966 0.6299; 0.6086 0.3892 0.3739; 0.6324 0.3925 0.1271; 0.6792 0.1600 0.8237; 0.5651 0.1655 0.5694; 0.6813 0.1666 0.3137; 0.5612 0.1646 0.0790; 0.3651 0.8543 0.8768; 0.3788 0.8536 0.6240; 0.3663 0.8593 0.3730; 0.3829 0.8506 0.1250; 0.4265 0.5861 0.8199; 0.3104 0.5892 0.5807; 0.4261 0.5887 0.3138; 0.3125 0.5852 0.0755; 0.3642 0.3585 0.8739; 0.3813 0.3578 0.6280; 0.3635 0.3564 0.3682; 0.3909 0.3575 0.1319; 0.4345 0.0911 0.8175; 0.3163 0.0892 0.5674; 0.4371 0.1020 0.3164; 0.3164 0.0851 0.0684; 0.1181 0.8880 0.8750; 0.1309 0.8960 0.6237; 0.1161 0.8907 0.3749; 0.1358 0.8909 0.1273; 0.1841 0.6485 0.8169; 0.0645 0.6638 0.5627; 0.1871 0.6515 0.3137; 0.0635 0.6628 0.0649; 0.1200 0.3974 0.8717; 0.1364 0.4010 0.6282; 0.1225 0.4005 0.3744; 0.1407 0.4015 0.1294; 0.1822 0.1602 0.8131; 0.0635 0.1653 0.5663; 0.1849 0.1584 0.3219; 0.0659 0.1628 0.0706"}}, "notes_on_the_results": {"doubts": ["In r²SCAN, PBEsol and HSE06 the tetragonal cell has distorted with the cell's own period, and only 50 to 79% of the Hf and Zr that could have eight bonds keep them. That can halve its permittivity. The other methods are in a less distorted form."]}, "run_times": ["one phase's search with PET-MAD, and its r²SCAN+rVV10 relaxations in our DFT code, 3 runs (96 atoms): 256 to 369 s each on 4 vCPUs (AMD EPYC).", "one phase's search with PET-MAD, and its r²SCAN+rVV10 relaxations in our DFT code, 3 runs (96 atoms): 183 to 483 s each on 8 vCPUs (AMD EPYC).", "r²SCAN+rVV10 relaxations and responses to fields and strains, for 3 phases, in our DFT code (96 atoms): 2,685 s on 16 vCPUs (AMD EPYC).", "the phases relaxed again in r²SCAN, in our DFT code, with steps from PET-MAD (96 atoms): 293 s on 4 vCPUs (AMD EPYC).", "r²SCAN relaxations and responses to fields and strains, for 3 phases, in our DFT code (96 atoms): 1,335 s on 16 vCPUs (AMD EPYC).", "the phases relaxed again in PBEsol, in our DFT code, with steps from PET-MAD (96 atoms): 167 s on 4 vCPUs (AMD EPYC).", "PBEsol relaxations and responses to fields and strains, for 3 phases, in our DFT code (96 atoms): 1,012 s on 16 vCPUs (AMD EPYC).", "the phases relaxed again in LDA, in our DFT code, with steps from PET-MAD (96 atoms): 172 s on 4 vCPUs (AMD EPYC).", "LDA relaxations and responses to fields and strains, for 3 phases, in our DFT code (96 atoms): 1,104 s on 16 vCPUs (AMD EPYC).", "HSE06 relaxations and responses to fields and strains, for 3 phases, in our DFT code (96 atoms): 523 s on one H200."]}